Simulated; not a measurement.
{"step": "Al(CH3)2Cl* → Al(CH3)2* + Cl*", "covered_by": "Co*, 16 in the cell, or 17.6 a nm²", "face": "CoAl(110)", "about": "Part of a network of reactions for the thermal atomic layer deposition of CoAl on itself. The slab was cut from the crystal at rev-vdW-DF2's lattice (a = 2.839 Å), and is 6.2 Å thick, with its lowest 50% of atoms held and Al and Co outermost. It's the face that NiAl and RhAl have lowest in rev-vdW-DF2, and its surface energy is 5% above that of CoAl's own lowest, (210), at the middle of the film's range of chemical potentials. In rev-vdW-DF2's tests of this slab with Cl, CO and an adatom, a finer k-mesh than the energies' moved an energy of adsorption by up to 0.02 eV (0.8%), a wider cell (where the site was the same) by 0.006 eV (0.3%), and more held layers by 0.04 eV (1.9%), where the percentages are of those energies' mean size. The clean slab has no moment in rev-vdW-DF2, but r²SCAN+rVV10 has a magnetic state that is 41 meV an atom lower, which isn't used.", "method": "Plane-wave PAW DFT in our DFT code. rev-vdW-DF2 made the structures and vibrations, from starts that learned potentials proposed, and r²SCAN+rVV10, optB88-vdW and RPBE are single points on those structures. optB88-vdW is close kin to rev-vdW-DF2, so their agreement shows little. RPBE has no dispersion, so it binds large fragments too weakly, to the slab and to each other. A star marks what is adsorbed. Energies are electronic, with no zero-point energy unless they say so. PET-MAD ran with D3 dispersion. The slab is Al32Co32, with its lowest 32 atoms held, in a cell of 0.91 nm² by 25 Å, with a dipole correction. Its k-mesh is 2×2 shifted for structures and 3×3 shifted for energies, which are extrapolated from a Gaussian smearing of 0.2 eV. Each energy had a search for lower electronic states. rev-vdW-DF2's also tested for a magnet, and the other methods have spin only where it found one. In a bond or a structure the slab's atoms are marked (s) and the layer's (l), and z is from the slab's highest atom under the layer alone. Atoms count as bonded within 1.22 times the sum of their covalent radii plus 0.1 Å, and hollows of different stacking aren't told apart. Wavenumbers are with the slab held still, so by the reduced mass the stretch of a bond to one of its atoms is too low, by up to about half where that atom is much the lighter. The layer is held still too, so the stretch of a heavy atom's bond to one of its light atoms can be several times too low. The layer serves as the surface. Its atoms stay near their places in the lowest arrangement found in which all touch the slab, and none of the slab's moves by over about 1.8 Å. Each energy is taken against that layer alone. Whatever the equation names is added to the whole layer. Whether such a layer would form, or last at a process's temperature, isn't tested here. Each reactant and product is at its lowest found, in a cell of its own with the whole layer.", "the_layer_alone_in_rev-vdW-DF2": {"copies_by_their_bonds": {"Co to 2 Al and 2 Co": 16}, "contacts_of_bonding_length_between_copies": {"Co–Co": 32}}, "search": "The learned potential PET-MAD began 18 scans and 40 guesses with the bonds half made, and refined the lowest. DFT tried 3 of its lowest paths, and a lower one may exist. Moves between sites are taken to be faster than the step.", "known_errors": ["Against 15 barriers of small molecules on Ru, Rh, Ir and NiAl, derived from measurements (three are those of functionals that match molecular beams, one of them RPBE), the mean absolute error was 0.41 eV (46% of the mean size) in rev-vdW-DF2, 0.50 (55%) in r²SCAN+rVV10, 0.35 (39%) in optB88-vdW and 0.16 (18%) in RPBE. On average rev-vdW-DF2 put the 7 from the gas 0.56 eV (77%) too low, the 5 splittings on the surface 0.29 eV (31%) too low and the 3 recombinations 0.28 eV (22%) too high. In rev-vdW-DF2, 29 differences between them of over 0.2 eV (0.87 on average) were 58% off, and 86% had the right sign. So rev-vdW-DF2 missed our pass mark (0.2 eV and 25%, with differences under 50% off and 85% right in sign). RPBE met it. Trends between faces are barely tested. No measured case had a halogen, a precursor or a large ligand, or was on Mo or a silicide.", "In all 26 whole reactions that were checked against tabulated enthalpies (of metal halides, carbonyls and RuO₄), all four methods put the way from the gaseous precursor to the film too far uphill, by a mean 1.6 to 1.9 eV a molecule (47% to 57% of the mean size). Their spread doesn't show this error, and how it's shared among the steps is unknown.", "That check is of clean faces. Among spectators only two values were checked, water's binding among O on Ru and CO's barrier to burning among O on Rh (with 0.44 of a layer, against the measured 0.5), and the mean absolute error was 0.18 eV (20% of the mean size) in rev-vdW-DF2, 0.33 (37%) in r²SCAN+rVV10, 0.18 (21%) in optB88-vdW and 0.27 (30%) in RPBE. These are too few for a pass.", "A lower arrangement may exist. A fragment that is no step's reactant has seldom had such a start.", "Of 161 random states and tops on covered faces, a search twice as long from another seed found one lower by over 0.1 eV for 29 (18%), by 1.12 eV at most, and only a higher one for 25. It found one for 1 of the 2 that had none.", "In 14 random cases with no spin in the narrower cells, VASP's r²SCAN+rVV10 gave the saddles' heights over their two ends within 0.008 eV of this program's on average (1.0% of their mean size), and 0.04 eV at worst."], "outcome": "On the lowest proposed path DFT found no saddle, and its start relaxed straight to the products. The top is no stationary point: DFT relaxed it with its reacting coordinates held where PET-MAD's path was highest, and with springs on any other bond within the adsorbate that was about to part.", "top_above_the_free_molecule_eV": {"covered": {"optB88-vdW": -1.79, "RPBE": -0.41, "signs": "agree"}, "clean": {"rev-vdW-DF2": -1.55, "r²SCAN+rVV10": -1.72, "optB88-vdW": -1.54, "RPBE": -0.54}}, "in_rev-vdW-DF2": {"apart": {"Cl*": "Cl to 3 Co"}, "along_the_path": {"top": {"eV_against_the_top_on_the_structures_mesh": 0.0, "parting_Al1–Cl10_Å": 2.35, "bonded": "Al to 3 Co; C to 2 Co; H to 1 Co; Cl to 2 Co"}, "after": {"eV_against_the_top_on_the_structures_mesh": -0.94, "parting_Al1–Cl10_Å": 3.63, "bonded": "Al to 4 Co; C to 3 Co; Cl to 3 Co"}}, "at_the_top": {"bonds_to_the_slab_Å": {"Al1–Co(l)": [2.37, 2.47, 2.64], "C2–Co(l)": [2.07, 2.25], "H5–Co(l)": [1.74], "Cl10–Co(l)": [2.41, 2.41]}, "own_bonds_Å": {"Al1–C2": 2.42, "C2–H5": 1.17, "Al1–C6": 1.96, "Al1–Cl10": 2.35}, "bader_charge_e": 0.09, "bader_charges_e": {"Al1": 1.92, "C2": -0.48, "C6": -0.71, "Cl10": -0.69}, "work_function_eV": {"the_layer_alone": 5.24, "with_it": 4.64}, "moment_of_the_cell_μB": {"the_layer_alone": 33.8, "with_it": 32.53}, "wavenumbers_cm-1": "57 72 83 91 115 138 161 179 202 243 254 276 378 630 644 652 657 804 1171 1268 1327 1396 1400 1469 2262 2851 2939 2944 3011 3028", "structure_Å": "Al1 0.00 0.00 3.91; C2 -2.28 -0.79 3.78; H3 -2.11 -1.74 4.32; H4 -2.20 0.02 4.54; H5 -3.44 -0.79 3.74; C6 0.46 -0.30 5.79; H7 -0.30 0.12 6.46; H8 1.42 0.21 5.99; H9 0.60 -1.36 6.02; Cl10 -0.68 2.25 3.96; Co(l) 0.57 1.70 1.97; Co(l) -1.21 -0.73 2.01; Co(l) 1.33 -0.64 1.94; Co(l) -3.66 -0.57 2.03; Co(l) -2.02 1.82 2.00"}}, "notes": ["Al(CH3)2Cl* has no energy on this layer, as no state was found in which both stay whole.", "Al(CH3)2* has no energy on this layer, as no state was found in which both stay whole.", "The clean face's top is no saddle.", "Past the top further bonds part, to give Al(CH3)* + CH3* + Cl*, so the path doesn't end at the equation's products."], "doubts": ["Some of these results are doubtful; see the notes after them."], "notes_on_the_results": {"doubts": ["Cl* has a moment, but r²SCAN+rVV10 would make the whole slab a magnet. So that method ran without spin, and its energy includes rev-vdW-DF2's change with spin, of -4.87 eV.", "Cl* has a moment in RPBE that differs from rev-vdW-DF2's by over 2 μB, so that energy may include the slab's own magnetism.", "The top has a moment, but r²SCAN+rVV10 would make the whole slab a magnet. So that method ran without spin, and its energy includes rev-vdW-DF2's change with spin, of -4.61 eV.", "The top has a moment in RPBE that differs from rev-vdW-DF2's by over 2 μB, so that energy may include the slab's own magnetism.", "The layer alone has a moment, but r²SCAN+rVV10 would make the whole slab a magnet. So that method ran without spin, and its energy includes rev-vdW-DF2's change with spin, of -5.00 eV.", "The layer alone has a moment in RPBE that differs from rev-vdW-DF2's by over 2 μB, so that energy may include the slab's own magnetism."]}, "run_times": ["a search for a fragment's layers with the learned potential PET-MAD (85 atoms): 2,120 s on 16 vCPUs (AMD EPYC).", "anneals by molecular dynamics, and relaxations with a learned potential, and not DFT (80 atoms): 112 s on one shared H100.", "relaxations with a learned potential, and not DFT (80 atoms): 1 s on one shared H100.", "rev-vdW-DF2 relaxation of a slab in our DFT code, 5 runs (80 atoms): 163 to 210 s each on 16 vCPUs (AMD EPYC, Intel Xeon).", "rev-vdW-DF2 single point on a slab in our DFT code, with a search for lower electronic states, 6 runs (80 to 90 atoms): 45 to 666 s each on 16 vCPUs (AMD EPYC, Intel Xeon).", "a search for a fragment's poses with the learned potential PET-MAD (90 atoms): 1,080 s on 16 vCPUs (AMD EPYC).", "a search for a step's saddles with the learned potential PET-MAD (90 atoms): 1,862 s on 16 vCPUs (AMD EPYC).", "rev-vdW-DF2 search for a saddle and its ends in our DFT code, with the learned potential PET-MAD choosing the steps (90 atoms): 5,089 s on 16 vCPUs (Intel Xeon).", "r²SCAN+rVV10 single point on a slab in our DFT code, with a search for lower electronic states, 2 runs (80 to 90 atoms): 121 to 191 s each on 16 vCPUs (AMD EPYC, Intel Xeon).", "optB88-vdW single point on a slab in our DFT code, with a search for lower electronic states, 2 runs (80 to 90 atoms): 300 to 712 s each on 16 vCPUs (AMD EPYC, Intel Xeon).", "RPBE single point on a slab in our DFT code, with a search for lower electronic states, 2 runs (80 to 90 atoms): 169 to 644 s each on 16 vCPUs (AMD EPYC, Intel Xeon).", "rev-vdW-DF2 force constants of an adsorbate by finite differences in our DFT code, 2 runs (90 atoms): 645 to 738 s each on 16 vCPUs (AMD EPYC)."]}